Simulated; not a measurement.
{"formula": "SbOF3", "space_group": "P-1", "property": "doping limits", "method": {"name": "r²SCAN+rVV10 supercells of the charged native defects, at one k-point, corrected for their size, and set against HSE06's band edges", "program": "VASP 6.6.1, with our DFT code for the band edges and the permittivity, and pydefect 0.10.1 for the correction", "known_error": "Where two crystals' limits differed by 0.75 eV or more, the one with the lower value had reached the higher measured carrier density in 26 of 26 p-type pairs, mostly against three oxides, and 36 of 47 n-type ones, and in wide gaps the limits can be too hopeful by 0.7 eV or more."}, "notes": ["The limits are from vacancies of Sb, O and F; interstitial Sb, O and F; the antisites F on O, F on Sb, O on Sb, Sb on F, Sb on O and O on F. Of the sites of F, only three were calculated. Net charges are in brackets, with any spin. With its electrons paired, each is taken at its usual charges, or, if it has none, at growing charges of both signs, up to one that is too great for it, and beyond 4 only as far as its ions' full charges lead. Unpaired electrons are tried where one of those states has a level for them. A listed state needn't be the defect's stable one anywhere in the gap, and at a high charge may include carriers that the host traps beside it. The supercell has 60 atoms, and its images lie 9.6 Å apart. There, at one mean-value k-point, away from Γ, VASP relaxed 149 defect structures with PBEsol, and then, with r²SCAN+rVV10, each defect's best at each charge that it held. A relaxation stops, often at its first step in the second functional, once it is predicted to gain under 4 meV more in the first or 8 meV in the second, and that gain is counted. One that runs out of steps may have up to 50 meV left. The size correction (after Kumagai and Oba) uses a static permittivity of 2.9 to 7.2 by axis.", "A limit is the Fermi level at which the first of these native defects costs nothing, and says nothing of whether a dopant dissolves or is shallow. The growth may be as rich in F as the element is at 0 K, and isn't limited by the hot gas.", "The remaining notes are on the crystal's structure and ground state.", "The gap of a halide in r²SCAN+rVV10 is typically 25 to 35% too narrow, by our tests."], "caution": "Some of these results are doubtful; see the notes after them.", "structure": {"cell": {"a": 5.428, "b": 7.787, "c": 8.277, "alpha": 95.44, "beta": 115.02, "gamma": 100.42}, "sites": [["Sb", "2i", 0.0284, 0.0281, 0.2103], ["Sb", "2i", 0.0877, 0.3159, 0.5736], ["O", "2i", 0.0314, 0.7688, 0.6785], ["O", "2i", 0.1288, 0.8903, 0.3969], ["F", "2i", 0.0641, 0.8587, 0.0159], ["F", "2i", 0.184, 0.4475, 0.8003], ["F", "2i", 0.2336, 0.559, 0.5192], ["F", "2i", 0.3437, 0.1038, 0.9061], ["F", "2i", 0.4011, 0.1293, 0.2699], ["F", "2i", 0.4458, 0.2766, 0.6463]], "relaxed_in": "r²SCAN+rVV10", "starting_structure": "a calculated one from the Alexandria database"}, "values": {"host_band_gap_eV": 4.9, "p_type_limit_above_valence_band_eV": 2.15, "n_type_limit_below_conduction_band_eV": 1.19, "growth_for_these_limits": "the one that needs the least gas", "are_only_lower_bounds": true}, "ground_state": {"method": "r²SCAN+rVV10", "program": "our DFT code", "energy_above_hull_meV_per_atom": 33, "magnetic_order": "none"}, "notes_on_the_results": {"notes": ["Aligned by the mean electrostatic potential, HSE06's valence-band top lies 0.96 eV below r²SCAN+rVV10's, and its conduction-band bottom 0.39 eV above r²SCAN+rVV10's, whose gap is 3.55 eV with the supercell's settings. These values leave out spin–orbit coupling, which hardly changes the ground state's gap. The chemical potentials are bounded by the crystal's competing phases, calculated in our DFT code with r²SCAN+rVV10 at 0 K, and by O₂ at 1000 K and 1 bar, with free energies from CODATA and the NIST-JANAF tables. Any lower form of its own formula is ignored. These energies put the crystal 33 meV per atom above its competing phases of other formulas, so it is taken as level with them, which narrows the chemical potentials' range or fixes them.", "p-type limit: 2.15 eV, counted from the valence-band top into the gap. With the Fermi level there, F on O (+) costs nothing. This is with chemical potentials, counted from the elements at 0 K, of −4.12 eV for Sb, −0.47 eV for O and −2.10 eV for F, in equilibrium with solid SbF₅ (structure by analogy), solid SbO₂F from our own calculations and solid Sb₇F₂₉ from the Materials Project. By these energies the crystal can't form from O₂ at 1000 K and 1 bar (−1.10 eV for O), so the growth that needs the least of that gas is taken, whether or not it is the best. For p-type doping it is usually the worst. The limit depends on how stable solid SbF₅ and solid SbO₂F really are, for which only a predicted structure was used.", "In that growth, with the Fermi level at the valence-band top, the formation energies, in the order in which the donors would pin it, are −2.15 eV for F on O (+), −1.51 eV for the F vacancy (+), −5.83 eV for Sb on F (4+), −4.03 eV for interstitial Sb (3+), −3.96 eV for Sb on F (3+, spin 1/2), −2.48 eV for the O vacancy (2+), −1.96 eV for interstitial Sb (2+, spin 1/2), −1.85 eV for Sb on F (2+), −0.50 eV for the O vacancy (+, spin 1/2), 0.95 eV for Sb on F (+, spin 1/2), 2.32 eV for Sb on O (+), 2.39 eV for interstitial F (+), 6.61 eV for F on Sb (2+), 4.57 eV for O on Sb (+) and 8.06 eV for F on Sb (+, spin 1/2). For a lower form of F on Sb (2+), F on Sb (4+), F on Sb (3+), a lower form of Sb on F (2+), Sb on F (6+), a lower form of Sb on O (+), Sb on O (3+), Sb on O (5+), Sb on O (7+) and Sb on O (2+) there is only a rough estimate from PBEsol, by which each would pin the Fermi level later. F on O (+) has 2 Sb at 2.01 to 2.08 Å, where O had 2 Sb at 1.91 Å.", "n-type limit: 1.19 eV, counted from the conduction-band bottom into the gap. With the Fermi level there, O on F (−) costs nothing. This is in the same growth. The limit depends on how stable solid SbF₅ and solid SbO₂F really are, for which only a predicted structure was used.", "In that growth, with the Fermi level at the conduction-band bottom, the formation energies, in the order in which the acceptors would pin it, are −1.19 eV for O on F (−), −0.38 eV for interstitial F (−), −0.22 eV for the F vacancy (−), −0.28 eV for the Sb vacancy (4−, spin 1/2), −0.05 eV for the Sb vacancy (5−), 1.51 eV for interstitial O (2−), 1.28 eV for interstitial O (−, spin 1/2), 5.15 eV for F on Sb (4−), 4.33 eV for O on Sb (3−), 4.64 eV for F on Sb (3−, spin 1/2), 6.85 eV for F on Sb (2−), 4.74 eV for O on Sb (−) and 7.65 eV for F on Sb (−, spin 1/2). Where a defect costs more at a greater charge, by these energies it never takes that charge with the Fermi level in the gap. For a lower form of F on Sb (2−), a lower form of F on Sb (4−), F on Sb (6−), F on Sb (5−), a lower form of O on Sb (−), a lower form of O on Sb (3−), O on Sb (5−), O on Sb (7−), O on Sb (2−), Sb on F (2−), Sb on F (4−), Sb on O (−) and Sb on O (3−) there is only a rough estimate from PBEsol, by which each would pin the Fermi level later. O on F (−) has 2 Sb at 1.93 Å and 1 F at 2.52 Å, where F had 2 Sb at 2.05 to 2.08 Å and 1 F at 2.41 Å.", "HSE06 often falls short in a gap this wide. DD-RSH-CAM, a hybrid whose exact exchange follows the crystal's screening in r²SCAN, puts the band edges 8.5 eV apart, by our DFT code and without spin–orbit coupling. In oxides that is often 0.5 eV or more too wide. With its edges in place of HSE06's, the same defects would give a p-type limit of 4.72 eV and an n-type limit of 2.23 eV. That can't be trusted across so large a difference, but the limits from HSE06 are probably too hopeful.", "Interstitial Sb (5+), interstitial Sb (4+), O on Sb (3+) and O on Sb (2+) are left out, since each doesn't hold that charge here, and takes electrons from the valence band or from distant atoms. The Sb vacancy (6−) is left out, since it doesn't hold that charge here, and gives electrons to the conduction band or to distant atoms. Whether a defect holds a charge was tested only in PBEsol or r²SCAN, so a state that is left out might be held with the Fermi level between r²SCAN's band edge and HSE06's. One of the runs for each of F on Sb (2+) and F on Sb (4+) gave no usable energy, so a cheaper form may have been missed.", "The remaining notes are on the crystal's structure and ground state.", "The crystal's relaxation moved far from the starting structure.", "Another structure of this formula, one built by analogy with a form of IOF₃, in space group P2_12_12_1, whose strongest bonds, judged by their lengths, form a three-dimensional network, lies 27 meV per atom below the crystal."]}, "run_times": {"this_property": ["Our DFT code, r²SCAN single point (20 atoms, 40 k-points): 17 s on 4 vCPUs (AMD EPYC).", "Our DFT code, r²SCAN single point (20 atoms, 140 k-points): 16 s on 16 vCPUs (AMD EPYC).", "Our DFT code, r²SCAN single point with band energies, 2 runs (20 atoms, 40 k-points): 8 s (bands at 14 k-points) and 24 s (bands at 128 k-points) on 16 vCPUs (AMD EPYC).", "Our DFT code, HSE06 single point with band energies (20 atoms, 18 k-points, bands at 1 k-point): 51 s on 16 vCPUs (AMD EPYC).", "Our DFT code, r²SCAN single point with band energies (20 atoms, 72 k-points, bands at 4 k-points): 8 s on 16 vCPUs (AMD EPYC).", "Our DFT code, r²SCAN DFPT Γ-point phonons, permittivity and Born charges with their ground state (20 atoms, 40 k-points, further k-points of its own for the field's response): 82 s on 16 vCPUs (Intel Xeon).", "pydefect, finite-size charge corrections, 176 runs: 1 to 4 s each on 4 vCPUs, summing to 6.7 min.", "Our DFT code, r²SCAN DFPT permittivity and Born charges with their ground state (20 atoms, 40 k-points, further k-points of its own for the field's response): 40 s on 16 vCPUs (AMD EPYC).", "Our DFT code, RPA@r²SCAN dielectric matrix at one q-point with its ground state (20 atoms, 2 k-points, 1,276 empty bands, 150 eV screening cutoff): 44 s on 16 vCPUs (Intel Xeon).", "Our DFT code, DD-RSH-CAM single point (20 atoms, 18 k-points): 66 s on 16 vCPUs (Intel Xeon).", "Our DFT code, DD-RSH-CAM's screened stand-in single point with band energies (20 atoms, 18 k-points, bands at 1 k-point): 58 s on 16 vCPUs (AMD EPYC).", "Its runs, timed or not, include those on the perfect crystal, and any on an element, but not those behind its hull of competing phases."]}}